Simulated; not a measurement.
{"formula": "K3ReCl2F6", "space_group": "C2/m", "property": "effective masses", "method": {"name": "r²SCAN without spin–orbit coupling or phonons, as the bare bands' conductivity masses, averaged over each edge's carriers at 300 K", "program": "The DFT code and BoltzTraP2 26.3.1"}, "notes": ["A carrier's mass is the harmonic mean over directions.", "The distance to the next band is the least at one k-point, among the states within 0.1 eV of the edge.", "A density-of-states mass is that of one band with both spins which would hold as many carriers.", "Spin–orbit coupling on its heavy atoms can change the masses markedly.", "The moments are held in their order, which a real crystal may have lost at 300 K. Another order, even of nearly the same energy, can halve or double a heavy mass.", "Values are capped at 50 mₑ. A heavier mass is only rough, and the interpolation's noise can make it far too light.", "Coordinates of k are in the reciprocal axes of the conventional cell.", "The remaining notes are on the crystal's structure and ground state.", "The magnetic orders were compared without spin–orbit coupling, which is strong on Re, and can change which is lowest.", "r²SCAN can choose the wrong magnetic order, or give one to a crystal that really has none."], "caution": "Some of these results are doubtful; see the notes after them.", "values": {"electron_mass_mₑ": "over 50", "electron_masses_by_direction_mₑ": {"along c": "over 50", "along a": "over 50", "along b": "over 50"}, "electron_density_of_states_mass_mₑ": 26, "effective_density_of_conduction_states_at_300_K_per_cm3": 3.3e+21, "conduction_bottom_at": "near k = (0.8, 0.32, −0.27)", "distance_to_the_next_conduction_band_of_its_spin_eV": 4.33, "distance_to_the_conduction_bottom_of_the_other_spin_eV": 0.83, "hole_mass_mₑ": 31, "hole_masses_by_direction_mₑ": {"along c": 12, "along b": "over 50", "normal to the bc plane": "over 50"}, "hole_density_of_states_mass_mₑ": 14, "effective_density_of_valence_states_at_300_K_per_cm3": 1.3e+21, "valence_top_at": "zone-boundary point k = (1, 0, 0)", "distance_to_the_next_valence_band_of_its_spin_eV": 0.0, "distance_to_the_valence_top_of_the_other_spin_eV": 1.11}, "structure": {"cell": {"a": 13.736, "b": 7.945, "c": 4.384, "beta": 88.19}, "sites": [["K", "2a", 0, 0, 0], ["K", "4e", 0.25, 0.25, 0], ["Re", "2d", 0, 0.5, 0.5], ["Cl", "4i", 0.1634, 0, 0.4744], ["F", "4i", 0.3823, 0, 0.7544], ["F", "8j", 0.056, 0.3319, 0.738]], "relaxed_in": "r²SCAN", "starting_structure": "a calculated one from the Alexandria database"}, "ground_state": {"method": "r²SCAN", "program": "dft", "energy_above_hull_meV_per_atom": 58, "magnetic_order": "ferromagnetic", "kind_of_order_is_decided_in_this_method": false}, "notes_on_the_results": {"notes": ["The conduction band comes within 0.02 eV of its bottom at the zone-boundary point k = (1, 0, 0) too.", "Electrons, whose edge lies at a point near k = (0.8, 0.32, −0.27): 330 mₑ along c, 2300 along a and 2600 along b, with a harmonic mean of 780. Their band comes within 0.02 eV of that edge at the zone-boundary point k = (1, 0, 0), where the gap counts as direct. Their density-of-states mass, that of one band with both spins which would hold as many carriers as all their valleys do, is 25.9 mₑ. At the edge's own wavevector, the next band of its spin lies 4.59 eV higher. Among the states within 0.1 eV of the edge, that vertical distance falls to about 4.33 eV. The other spin's edge lies about 0.83 eV higher.", "Holes, whose edge lies at the zone-boundary point k = (1, 0, 0): 12.4 mₑ along c, 70 along b and 510 normal to the bc plane, with a harmonic mean of 30.9. Their density-of-states mass, that of one band with both spins which would hold as many carriers as all their valleys do, is 14.1 mₑ. At the edge's own wavevector, the next band of its spin lies 0.13 eV lower. Among the states within 0.1 eV of the edge, that vertical distance falls to zero. The other spin's edge lies about 1.11 eV lower.", "HSE06 puts the conduction bottom at zone-boundary point k = (0.5, 0.5, 0.5), so the electrons' masses may differ from these.", "HSE06 puts the valence top at zone-boundary point k = (0.5, 0.5, 0.5), so the holes' masses may differ from these.", "The gap of these bands, 0.52 eV, is well under HSE06's, 1.99, so their edges may be other states than the real ones, or have other shapes.", "A check of the slopes at some points suggests that the interpolation makes the holes about 13% too heavy.", "The remaining notes are on the crystal's structure and ground state.", "The crystal's relaxation moved far from the starting structure.", "The magnetic order is undecided, since the lowest states are too close to rank with confidence.", "The starting and relaxed structures are both distorted forms of one more symmetric crystal, but about different axes of it. The given structure, and any values by direction, are those of one domain of that distortion. A mixture of domains, or warmth, could average the distortion out.", "Without a U, the gap in r²SCAN of a compound with moments on an open d shell can be several times too narrow."], "on_the_method": {"known_error": "We have no test on magnets or on bands as narrow as its electrons' and holes', whose masses depend strongly on the functional, and whose real carriers often hop as small polarons."}}, "run_times": {"this_property": ["r²SCAN single point with band energies, 5 runs (12 atoms, 180 k-points, spin-polarised): from 18 s (bands at 1 k-point) to 55 s (bands at 320 k-points) on 16 vCPUs (Intel Xeon), summing to 3.2 min.", "BoltzTraP2, band interpolation and Boltzmann transport (12 atoms, 3 bands, 347 irreducible k-points): 3 s on 4 vCPUs (AMD EPYC).", "Together these used 52 vCPU-minutes."]}}